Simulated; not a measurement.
{"formula": "ZnTaO3", "space_group": "P-1", "property": "lattice thermal conductivity", "of": {"temperature_K": 300}, "method": {"name": "harmonic phonons by finite displacements in r²SCAN", "program": "Our DFT code for the forces and phonopy 4.13 for the interpolation, with our own scripts for the force constants and sums", "known_error": "In our tests of r²SCAN, 11 of 136 crystals with a measured structure had an imaginary mode, and in 7 crystals whose lowest mode was at 20i to 73i cm⁻¹, VASP's lay within 9 cm⁻¹ of it."}, "notes": ["Wavevectors q are in the reciprocal axes of the conventional cell.", "The values leave out spin–orbit coupling.", "The remaining notes are on the crystal's structure and ground state.", "The gap of an oxide of Zn, Cd, In or tetravalent Sn in r²SCAN is often half the real one."], "values": {"conductivity_W_per_m_K": null}, "structure": {"cell": {"a": 3.841, "b": 3.895, "c": 9.362, "alpha": 89.49, "beta": 78.11, "gamma": 87.16}, "sites": [["Zn", "2i", 0.223, 0.2854, 0.0046], ["Ta", "2i", 0.3246, 0.9655, 0.3519], ["O", "2i", 0.2027, 0.0055, 0.5926], ["O", "2i", 0.3285, 0.4876, 0.3537], ["O", "2i", 0.4244, 0.9919, 0.1449]], "relaxed_in": "r²SCAN", "starting_structure": "a calculated one from the Alexandria database"}, "ground_state": {"method": "r²SCAN", "program": "our DFT code", "energy_above_hull_meV_per_atom": 122, "magnetic_order": "none"}, "notes_on_the_results": {"notes": ["No conductivity was calculated, since the Boltzmann equation needs every phonon to be real.", "There are imaginary modes at 2 of the 8 wavevectors that were calculated. The lowest calculated mode is 64i cm⁻¹ at q = (1/2, 1/2, 0). It has 74% of its kinetic energy on Zn and 24% on O. So the crystal would distort at 0 K, unless zero-point motion prevents it. Heat can make such a structure stable, which harmonic phonons can't show."]}, "run_times": {"this_property": ["Our DFT code, r²SCAN single point, 33 runs (10 atoms, 192 k-points): 18 to 25 s each on 4 vCPUs (AMD EPYC), summing to 12 min.", "Our DFT code, r²SCAN single point, 112 runs (20 atoms, 96 k-points): 9 to 20 s each on 16 vCPUs (AMD EPYC), summing to 27 min.", "Our DFT code, r²SCAN DFPT permittivity and Born charges with their ground state (10 atoms, 112 k-points, further k-points of its own for the field's response): 63 s on 4 vCPUs (AMD EPYC 9R45).", "phonopy, phonon spectrum and thermal properties from given force constants (10 atoms): 4 s on 4 vCPUs (AMD EPYC).", "phonopy, phonon density of states from given force constants (10 atoms): 2 s on 4 vCPUs (AMD EPYC).", "Together these used 8.0 vCPU-hours."]}}